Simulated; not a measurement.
{"formula": "C8H7NO2S", "space_group": "P2_1/c", "property": "band gap", "method": {"name": "HSE06, without phonons or spin–orbit coupling, but for the values that name the coupling", "program": "dft", "known_error": "In our tests on crystals of molecules or rare-gas atoms, HSE06's gap was 2 to 4.6 eV narrower than our G₀W₀'s and 3.8 narrower than one measured band gap, though 0.3 above one edge of absorption."}, "notes": ["Coordinates of k are in the reciprocal axes of the conventional cell."], "structure": {"cell": {"a": 6.315, "b": 15.277, "c": 8.261, "beta": 93.64}, "sites": [["C", "4e", 0.0151, 0.1492, 0.4032], ["C", "4e", 0.0481, 0.1951, 0.9037], ["C", "4e", 0.1307, 0.2229, 0.3682], ["C", "4e", 0.1448, 0.6857, 0.5242], ["C", "4e", 0.179, 0.6561, 0.0251], ["C", "4e", 0.2563, 0.7394, 0.989], ["C", "4e", 0.2999, 0.5759, 0.9855], ["C", "4e", 0.3377, 0.0837, 0.0448], ["H", "4e", 0.0746, 0.0851, 0.373], ["H", "4e", 0.204, 0.6212, 0.4963], ["H", "4e", 0.2808, 0.2176, 0.3125], ["H", "4e", 0.2535, 0.5205, 0.0583], ["H", "4e", 0.2715, 0.5593, 0.8572], ["H", "4e", 0.4058, 0.7449, 0.9318], ["H", "4e", 0.4698, 0.5861, 0.0065], ["O", "4e", 0.0598, 0.0283, 0.8307], ["O", "4e", 0.3527, 0.1258, 0.7492], ["N", "4e", 0.4397, 0.0739, 0.1646], ["S", "4e", 0.1934, 0.1033, 0.8579]], "relaxed_in": "r²SCAN+rVV10", "starting_structure": "a measured one from the Crystallography Open Database"}, "values": {"band_gap_eV": 4.42, "gap_type": "direct", "valence_top_at": "zone-boundary point k = (0.5, 0, 0)", "conduction_bottom_at": "zone-boundary point k = (0.5, 0, 0)", "least_direct_gap_eV": 4.42, "band_gap_with_spin_orbit_eV": 4.42}, "ground_state": {"method": "r²SCAN+rVV10", "program": "dft", "energy_above_hull_meV_per_atom": 331, "band_gap_eV": 3.66, "magnetic_order": "none"}, "notes_on_the_results": {"notes": ["Spin–orbit coupling doesn't change the gap in r²SCAN on this structure, and so is taken not to change HSE06's.", "The remaining notes are on the crystal's structure and ground state.", "Its volume ends 6% smaller than in the measured structure from which it began. The calculation leaves out thermal and zero-point expansion."]}, "run_times": {"this_property": ["HSE06 single point with band energies (76 atoms, 6 k-points, bands at 6 k-points): 30 s on 32 vCPUs (Intel Xeon).", "r²SCAN single point, 2 runs (76 atoms): 16 s (12 k-points) and 34 s (48 k-points) on 16 vCPUs (Intel Xeon).", "r²SCAN single point with band energies, 3 runs (76 atoms, 12 k-points): from 36 s (bands at 20 k-points) to 61 s (bands at 17 k-points) on 16 vCPUs (Intel Xeon), summing to 2.3 min.", "r²SCAN+SOC single point with band energies (76 atoms, 12 k-points, with a search for the band edges over many further k-points): 24 s on 16 vCPUs (Intel Xeon).", "Together these used 73 vCPU-minutes.", "Of these, the runs added for a study of the band edges with spin–orbit coupling (methods run: r²SCAN, r²SCAN+SOC) used 57 vCPU-minutes.", "A calculation may also rest on runs that weren't added for it."]}}